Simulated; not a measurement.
{"formula": "Ba3As2", "space_group": "I-42d", "property": "spin–orbit splittings at the band edges", "method": {"name": "r²SCAN with spin–orbit coupling", "program": "dft", "known_error": "In our tests on 11 semiconductors with no atom heavier than tellurium, r²SCAN's split-off energies were typically 5% under the measured ones (in Carrier and Wei, arXiv:cond-mat/0403409), while its gaps are usually too narrow, and its spin splittings have had only one test against measurement (Sakano et al., arXiv:1205.3005)."}, "notes": ["The bands, and so the gap, were made self-consistent with spin–orbit coupling, with no atom moved."], "caution": "Some of these results are doubtful; see the notes after them.", "structure": {"cell": {"a": 9.971, "c": 29.869}, "sites": [["Ba", "16e", 0.0645, 0.1852, 0.0655], ["Ba", "16e", 0.0701, 0.1879, 0.3912], ["Ba", "16e", 0.0846, 0.1614, 0.7321], ["As", "8c", 0, 0, 0.1652], ["As", "8d", 0.3787, 0.25, 0.125], ["As", "16e", 0.139, 0.2407, 0.2885]], "relaxed_in": "r²SCAN+rVV10", "starting_structure": "a guess, made by putting other elements into another crystal's structure, and relaxing or resizing it with learned potentials"}, "values": {"r²SCAN_gap_without_the_coupling_eV": 0.34, "r²SCAN_gap_with_the_coupling_eV": 0.29, "valence_top_at": "Γ", "conduction_bottom_at": "Γ", "valence_spin_splitting_meV": 0, "valence_spin_splitting_coefficient_α_eV_Å": "under 0.05", "conduction_spin_splitting_meV": 0, "conduction_spin_splitting_coefficient_α_eV_Å": "under 0.05"}, "ground_state": {"method": "r²SCAN+rVV10", "program": "dft", "energy_above_hull_meV_per_atom": 0, "magnetic_order": "none"}, "notes_on_the_results": {"notes": ["Without the coupling, the valence edge at Γ has three levels within 220 meV. With it, the second pair of levels there lies 63 meV lower than the first, and the third 277 meV lower. The closest fit to one threefold level has a split-off energy of 120 meV. That doesn't count as a value, since without the coupling another level lies only 102 meV beyond them, and may be among those pairs.", "Without the coupling, the conduction edge isn't a threefold level that lies clear of the other bands, so it gets no split-off energy.", "Spins at the valence edge: the band's two branches lie within 1 meV of each other. Near Γ they have no splitting that is linear in k, or one with a coefficient under 0.05 eV Å. The fit gives about 0.029, which is too small to be resolved here.", "Spins at the conduction edge: the band's two branches lie within 1 meV of each other. Near Γ they have no splitting that is linear in k, or one with a coefficient under 0.05 eV Å. The fit gives about 0.008, which is too small to be resolved here.", "The remaining notes are on the crystal's structure and ground state.", "An estimate puts this formula's other structure higher. It rests on a stored DFT result in the DFT code's r²SCAN, shifted by a fit to the scale of the DFT code's r²SCAN+rVV10. Only the shift depends on a structure that a learned potential relaxed.", "In r²SCAN+rVV10, a gap as narrow as this crystal's is often half the real one, or less."]}, "run_times": {"this_property": ["r²SCAN single point (40 atoms, 9 k-points): 77 s on 4 vCPUs (Intel Xeon).", "r²SCAN single point (40 atoms, 32 k-points): 45 s on 16 vCPUs (Intel Xeon).", "r²SCAN single point with band energies, 2 runs (40 atoms, 32 k-points): 20 s (bands at 3 k-points) and 3.5 min (bands at 29 k-points) on 16 vCPUs.", "r²SCAN+SOC single point with band energies (40 atoms, 16 k-points, with a search for the band edges over many further k-points): 16 min on 16 vCPUs (Intel Xeon).", "Together these used 5.6 vCPU-hours."]}}